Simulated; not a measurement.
{"formula": "Rb2S2", "space_group": "Immm", "property": "electronic permittivity and Born charges", "method": {"name": "HSE06 perturbation theory, with the ions held, on the structure from r²SCAN+rVV10", "program": "dft", "known_error": "In our tests of HSE06 on 19 crystals without moments, the electronic permittivity was typically 2% from the measured one, and at worst 35% too low."}, "notes": ["The indices and the reflectance, at normal incidence, hold well below the gap and above the vibrations, and the polarisability is by Clausius and Mossotti's relation. A single permittivity is a mean over directions, and the single index and the reflectance follow from the mean electronic permittivity. The principal indices are listed lowest first, and the birefringence is their spread.", "Tensors have x along a and y in the plane of a and b, and a Born tensor is that of the atom at its site's listed position, with a row for each direction of the field.", "The structure's stability wasn't tested in HSE06.", "The remaining notes are on the crystal's structure and ground state.", "A real form can lie above another if it is made at high pressure or temperature. DFT can also misrank two forms, as r²SCAN puts rutile above anatase, and hcp Co above bcc.", "The gap in r²SCAN+rVV10 is typically 20 to 30% too narrow, by our tests."], "structure": {"cell": {"a": 4.942, "b": 6.856, "c": 8.585}, "sites": [["Rb", "4i", 0, 0, 0.2729], ["S", "4g", 0, 0.3453, 0]], "relaxed_in": "r²SCAN+rVV10", "starting_structure": "a calculated one from the Materials Project"}, "values": {"electronic_permittivity": 2.72, "refractive_index": 1.65, "principal_refractive_indices": [1.615, 1.617, 1.713], "birefringence": 0.098, "reflectance_below_the_gap": 0.06, "electronic_polarisability_Å3_per_formula_unit": 12.6, "electronic_permittivity_tensor": [[2.61, 0, 0], [0, 2.94, 0], [0, 0, 2.62]], "born_charges_e": [{"site": "Rb", "mean": 1.11, "tensor": [[1.15, 0, 0], [0, 1.04, 0], [0, 0, 1.12]]}, {"site": "S", "mean": -1.11, "tensor": [[-1.15, 0, 0], [0, -1.04, 0], [0, 0, -1.12]]}]}, "ground_state": {"method": "r²SCAN+rVV10", "program": "dft", "energy_above_hull_meV_per_atom": 15, "magnetic_order": "none"}, "notes_on_the_results": {"notes": ["The remaining notes are on the crystal's structure and ground state.", "The crystal lies 15 meV per atom above another structure of this formula, one built by analogy with a form of RbTe, in space group Pbam."]}, "run_times": {"this_property": ["HSE06 single point (4 atoms, 32 k-points): 8 s on 16 vCPUs (Intel Xeon).", "HSE06 DFPT permittivity and Born charges with their ground state (4 atoms, 32 k-points, further k-points of its own for the field's response): 29 s on 16 vCPUs (Intel Xeon).", "Together these used 9.9 vCPU-minutes."]}}